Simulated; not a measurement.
{"formula": "Sr6In2Ga", "space_group": "Fmmm", "property": "orbital make-up of the electronic states", "method": {"name": "r²SCAN, with Löwdin's projections of the states", "program": "our DFT code", "known_error": "In our tests on 61 crystals, our DFT code and VASP agreed within 0.05 eV on a centre and 1 point on a share nine times in ten, but another choice of orbitals often changes a share by 10 to 60% of itself, and typically moves a centre by 0.1 eV, or by 0.3 for an early metal's d and 0.7 for a metal's p."}, "notes": ["Our DFT code projects the states on free atoms' orbitals, made orthogonal by Löwdin's method, and our own script averages over energy, so counts and shares are approximate.", "A shell's centre is the mean energy of the middle 80% of its filled states, over all its element's atoms, and its marks are the means around their 10% and 90% points. Its count includes its share of the bonds, so a formally empty shell has one too.", "Energies are from the Fermi level, and states are counted down to −17 eV. A shell may have gaps between its marks, so its centre is a mean and needn't be a level. Weight in a distant band can pull a mark far out, and the centre too.", "Densities of states are of both spins, and are converged to about 5%, except beside narrow peaks and in dips. Those at the Fermi level are averaged over about 0.1 eV, so beside a steep edge they take in its tail.", "The rest of the states lies in shells that aren't named, such as most elements' outer s, or in no orbital, as between the atoms. Most metals' empty p shells aren't projected on, so their neighbours' counts and shares take in part of that weight.", "The empty d shell of Sr is projected on for the shares, and not for the counts.", "The d shell of Sr is wide enough to take in part of the neighbours' states, so its weight at the Fermi level can be too high.", "These states are calculated without spin–orbit coupling, which would split In 5p."], "structure": {"cell": {"a": 5.72, "b": 14.574, "c": 17.175}, "sites": [["Sr", "8h", 0, 0.372, 0], ["Sr", "16m", 0, 0.1336, 0.1621], ["In", "8i", 0, 0, 0.3291], ["Ga", "4a", 0, 0, 0]], "relaxed_in": "r²SCAN", "starting_structure": "a calculated one from the Alexandria database"}, "values": {"filled_shells": {"In 5s": {"electrons_per_atom": 1.7, "centre_eV": -5.14, "lower_mark_eV": -6.2, "upper_mark_eV": -2.4}, "In 5p": {"electrons_per_atom": 3.0, "centre_eV": -1.2, "lower_mark_eV": -2.7, "upper_mark_eV": -0.3}, "Ga 4s": {"electrons_per_atom": 1.7, "centre_eV": -5.69, "lower_mark_eV": -6.4, "upper_mark_eV": -3.0}, "Ga 4p": {"electrons_per_atom": 3.0, "centre_eV": -1.08, "lower_mark_eV": -2.4, "upper_mark_eV": -0.3}}, "states_at_the_fermi_level_per_eV_per_atom": 0.74, "mean_states_per_eV_per_atom_in_ranges_from_the_fermi_level": {"−1.5 to 0 eV": 0.75, "−0.3 to 0 eV": 0.76, "0 to 0.3 eV": 0.65, "0 to 1.5 eV": 0.84}, "shares_at_the_fermi_level_percent": {"Sr 4d": 52, "In 5p": 19, "Ga 4p": 11, "In 5s": 1, "the rest": 16}, "states_at_the_fermi_level_per_eV_per_atom_of_its_element": {"Sr 4d": 0.58, "In 5s": 0.048, "In 5p": 0.62, "Ga 4s": 0.033, "Ga 4p": 0.76}}, "ground_state": {"method": "r²SCAN", "program": "our DFT code", "energy_above_hull_meV_per_atom": 62, "magnetic_order": "none"}, "notes_on_the_results": {"notes": ["Within 1.5 eV of the Fermi level the density of states, per eV and atom and averaged over about 0.1 eV, is highest (1.16) at −0.80 eV. It stays above half of that from −1.53 to −0.48 eV, which reaches beyond those 1.5 eV. Within 1.5 eV of the Fermi level it is lowest (0.50) at −0.35 eV."]}, "run_times": {"this_property": ["Our DFT code, r²SCAN single point with density of states, 2 runs (9 atoms, 7×7×7 k-mesh, 13×13×13 k-mesh for the density of states): 52 to 58 s each on 16 vCPUs (AMD EPYC).", "Of these, the runs added for the analysis of the shells (methods run: r²SCAN) used 14 vCPU-minutes.", "Of these, the runs added for the analysis of the Fermi level (methods run: r²SCAN) used 15 vCPU-minutes.", "A calculation may also rest on runs that weren't added for it."]}}